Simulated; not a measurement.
{"formula": "LiHgPu2O8", "space_group": "Cmmm", "property": "relaxed structure and formation energy", "method": {"name": "r²SCAN", "program": "dft", "known_error": "On compounds of Pa to Cm in our tests, with or without rVV10, it missed over 50 measured formation enthalpies by 0.07 to 0.08 eV per atom and 147 volumes by 2.2% on average."}, "notes": ["A learned potential took the relaxation's first steps, and DFT finished it. No distortion of lower symmetry was looked for, except any that an order of spins or orbitals brings, so the crystal may be unstable against one.", "The values with spin–orbit coupling rest on a further run, with no atom moved and the spins started along c. All the others leave it out. With Pa to Cm we haven't tested the coupling's effect on the formation energy against measurement, and it can differ much between functionals and between programs.", "The hull is built from a list of measured and predicted phases of these elements, in the same method. Most of those were relaxed by a learned potential and then loosely by DFT, which in a few left the potential's cell as it was.", "In our tests the cohesive energies of Th to Cm missed by up to 1 eV per atom.", "The density takes Pu's mass number as 244.", "A label such as O1 counts that element's sites, in the structure's order.", "Our list of phases has no other structure of this formula, so none was compared.", "A partly filled 5f shell has several states in r²SCAN, and a calculation can end in one that is up to 0.1 eV per atom above the lowest, with another gap and another ranking of the magnetic orders.", "The moments on plutonium are the spins alone, without the orbital moment, which opposes the spin and is usually as large or larger. The real moments on plutonium, and their order, may be quite different, or they may vanish.", "Plutonium has no stable isotope, so this crystal is radioactive.", "r²SCAN can choose the wrong magnetic order, or give one to a crystal that really has none."], "caution": "Some of these results are doubtful; see the notes after them.", "structure": {"cell": {"a": 6.619, "b": 7.068, "c": 7.093}, "sites": [["Li", "2a", 0, 0, 0], ["Hg", "2d", 0, 0, 0.5], ["Pu", "4l", 0, 0.5, 0.2388], ["O", "4g", 0.304, 0, 0], ["O", "4h", 0.3067, 0, 0.5], ["O", "8n", 0, 0.2446, 0.2325]], "relaxed_in": "r²SCAN", "before_relaxation": {"source": "a calculated one from the Alexandria database", "space_group": "Cmmm", "cell": {"a": 6.817, "b": 7.067, "c": 7.051}, "sites": [["Li", "2a", 0, 0, 0], ["Hg", "2d", 0, 0, 0.5], ["Pu", "4l", 0, 0.5, 0.2415], ["O", "4g", 0.3117, 0, 0], ["O", "4h", 0.3116, 0, 0.5], ["O", "8n", 0, 0.2374, 0.2346]]}}, "values": {"formation_energy_eV_per_atom": -2.094, "energy_above_hull_meV_per_atom": 64, "cohesive_energy_eV_per_atom": 4.7, "band_gap_eV": 0.27, "gap_is_direct": false, "least_direct_gap_eV": 0.3, "density_g_per_cm3": 8.24, "volume_Å3_per_atom": 13.83, "magnetic_order": "ferromagnetic", "kind_of_order_is_decided_in_this_method": false, "net_moment_μB_per_formula_unit": 3.0, "formation_energy_with_spin_orbit_eV_per_atom": -2.168, "band_gap_with_spin_orbit_eV": 0.27, "dimensions_of_bonding": 3, "is_polar": false, "nearest_neighbours_Å": {"Pu–O": 1.81, "Li–O": 2.01, "Hg–O": 2.03}, "neighbours": {"Li": "6 O (2 at 2.01 and 4 at 2.39 Å, the nearest two 180° apart) [LiO₆ octahedron, uneven bonds]", "Hg": "6 O (2 at 2.03 and 4 at 2.57 Å, the nearest two 180° apart)", "Pu": "6 O (2 at 1.81, 2 at 2.13 and 2 at 2.25 Å, the nearest two 177° apart) [PuO₆ octahedron, uneven bonds, angles 69 to 108°]", "O1": "1 Li at 2.01 Å and 2 Pu at 2.13 Å", "O2": "1 Hg at 2.03 Å and 2 Pu at 2.25 Å", "O3": "1 Pu at 1.81 Å, 1 Li at 2.39 Å and 1 Hg at 2.57 Å"}, "shortest_distances_of_other_pairs_Å": {"Pu–Pu": 3.39, "Li–Hg": 3.55, "Li–Pu": 3.72, "Hg–Pu": 3.79}, "lowest_mixture_of_other_formulas": [{"formula": "PuO2", "space_group": "Fm-3m", "share_of_atoms": 0.375, "formation_energy_eV_per_atom": -3.581, "structure_is_from": "the Materials Project"}, {"formula": "Li2PuO4", "space_group": "Pnma", "share_of_atoms": 0.292, "formation_energy_eV_per_atom": -2.549, "structure_is_by_analogy": true}, {"formula": "O2", "space_group": "C2/m", "share_of_atoms": 0.167, "formation_energy_eV_per_atom": -0.028, "structure_is_from": "the Materials Project"}, {"formula": "HgO", "space_group": "Pnma", "share_of_atoms": 0.167, "formation_energy_eV_per_atom": -0.403, "structure_is_from": "the Materials Project"}], "energy_above_that_mixture_meV_per_atom": 64}, "notes_on_the_results": {"notes": ["Through its 6 O, Li shares edges with 2 Hg, and corners with 8 Pu. Through its 6 O, Hg shares edges with 2 Li, and corners with 8 Pu. Through its 6 O, Pu shares edges with 2 Pu, and corners with 4 Li and 4 Hg.", "The formation energy is relative to bcc Li, solid Hg, distorted δ-Pu (not its usual form, antiferromagnetic in r²SCAN, unlike the real metal) and O₂ molecules.", "The magnetic order is undecided, since the lowest states are too close to rank with confidence.", "The gap depends on the order: in r²SCAN and on the same k-points, another state, with opposed spins and no net moment, has a gap that is 0.07 eV wider.", "The band gap is indirect, from the zone-boundary point k = (0.5, 0.5, 0.5) to the zone-boundary point k = (0, 0, 0.5). Both edges of the gap belong to the majority spin. The least direct gap within one spin lies at a point near k = (0.46, 0.08, 0.5). r²SCAN puts the filled 5f levels of plutonium too high and the empty ones too low, so the real gap may be much wider than r²SCAN's, as it was by 1.5 to 2 eV in our tests of three dioxides. Here k is in the reciprocal axes of the conventional cell.", "Spin–orbit coupling changes the gap by at most a third, and on average narrows the direct gaps by under a third of the least one, so the bands are taken not to be inverted by it."]}, "run_times": {"relaxation_and_ground_state": ["The learned potential PET-OMat, first guess at the structure, which DFT may not use (12 atoms): 8 s on 4 vCPUs (Intel Xeon).", "r²SCAN single point, 15 runs: from 10 s to 97 s (both of those: 12 atoms, 108 k-points, spin-polarised, light settings) on 4 vCPUs, summing to 14 min.", "r²SCAN single point, 22 runs (spin-polarised): from 10 s (24 atoms, 64 k-points, light settings) to 1.9 min (48 atoms, 24 k-points, light settings) on 16 vCPUs, summing to 19 min.", "r²SCAN relaxation (12 atoms, 108 k-points, spin-polarised, 12 steps): 72 s on 16 vCPUs (Intel Xeon).", "r²SCAN single point with band energies, 2 runs (12 atoms, 256 k-points, spin-polarised): 13 s (bands at 139 k-points) and 19 s (bands at 38 k-points) on 16 vCPUs.", "r²SCAN single point with band energies (12 atoms, 72 k-points, bands at 17 k-points, spin-polarised): 35 s on 4 vCPUs (Intel Xeon).", "r²SCAN+SOC single point with band energies, 2 runs (12 atoms, 72 k-points): 87 s (bands at 17 k-points) and 3.0 min (with a search for the band edges over many further k-points) on 16 vCPUs (Intel Xeon).", "Together these used 7.6 vCPU-hours."]}}